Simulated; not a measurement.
{"material": "amorphous Al₄₆B₃₈Zr₁₆ oxide", "family": "silicate glasses and oxynitrides", "design": {"base": "Al", "second": "B", "second_percent": 38, "third": "Zr", "third_percent": 16, "fourth": null, "fourth_percent": 0, "nitrogen": 0}, "nominal_atomic_percent": {"Al": 17.83, "B": 14.73, "O": 61.24, "Zr": 6.2}, "method": "The learned potential PET-MAD-S 1.6 cooled 6 melts of about 98 atoms (starting temperature 3200 to 3600 K) at 88 to 99 K/ps, with its pressure corrected to DFT's, to 45% of their starting temperature, and then to 300 K in a few ps. r²SCAN+rVV10 then relaxed each glass's atoms and volume at 0 K. Springs kept the hot anions from pairing. So fast a quench leaves more disorder than a real glass has, and the composition may really crystallise or unmix. VASP then calculated the cells in r²SCAN+rVV10 at one k-point, without spin. A cell counts as relaxed if no force is over 0.15 eV/Å. A learned potential proposes how the ions follow a strain or a field, and directions in which it slides are pinned. That can leave one cell's modulus a fifth too high. The moduli are Voigt's averages, an upper bound. Neighbours are counted within 1.32 times the cation's usual distance to its three nearest anions, and their means are over the cations. The mean bond length averages each kind of bond's median. The formation energy is from the elements' crystals and molecules, whose runs had their own cutoff and k-meshes, with no correction. The electrons' responses are plain r²SCAN's. The spectrum is of independent electrons on a finer mesh, with the empty bands raised by HSE06's shift. Tauc's line is fitted where α is 30,000 to 200,000 per cm, and no gap is given where it ends well below the cells' lowest transitions. The index is at 633 nm, from ε∞ in a finite field, with that spectrum's dispersion.", "check_against_measurements": {"summary": "Against measurements on dense films and bulk glasses of oxides and oxynitrides, this method's mean error, and its root-mean-square error in a change, were: density 1% low and 5% (45 cases); Young's modulus 18% low and 21% (29 cases); index 1% high and 3% (34 cases); dielectric constant κ 3% low and 37% (76 cases); Tauc gap 13% low and 23% (31 cases, and 1 with no value). Over amorphous materials of all sorts, they were 1% high and 2% for 50 bond lengths, and 1% high and 13% for 53 coordination numbers. No formation energy or thermal conductivity was compared.", "properties": {"density": {"bar": "met", "least_change_taken_as_resolved": "12%"}, "Young's modulus": {"bar": "missed, with an error in a change of 21% (23% among films), against a bar of 11% and 64% for predicting no change", "least_change_taken_as_resolved": "26%"}, "refractive index": {"bar": "missed, with an error in a change of 4.1% among films, against a bar of 3.5% and 19% for predicting no change", "least_change_taken_as_resolved": "7%"}, "dielectric constant κ": {"bar": "missed, with an error in a change of 37% (45% among films), against a bar of 15% and 90% for predicting no change", "least_change_taken_as_resolved": "57%"}, "Tauc gap": {"bar": "missed, with an error in a change of 23%, against a bar of 9% and 39% for predicting no change", "least_change_taken_as_resolved": "26%"}, "mean bond length": {"bar": "missed, with an error in a change of 2.7% among films, against a bar of 2% and 22% for predicting no change", "least_change_taken_as_resolved": "4%"}, "mean coordination number": {"bar": "missed, with an error in a change of 13% (15% among films), against a bar of 10% and 69% for predicting no change", "least_change_taken_as_resolved": "17%"}}}, "density_g_per_cm3": {"mean": 3.285, "standard_error": 0.065, "cells": 6}, "youngs_modulus_gpa": {"mean": 117.757, "standard_error": 7.794, "cells": 6}, "refractive_index": {"mean": 1.732, "standard_error": 0.018, "cells": 4}, "static_dielectric_constant": {"mean": 8.932, "standard_error": 0.409, "cells": 4}, "tauc_gap_ev": {"mean": 5.832, "standard_error": 0.087, "cells": 4}, "mean_coordination": {"mean": 4.417, "standard_error": 0.055, "cells": 6}, "mean_bond_length_angstrom": {"mean": 1.783, "standard_error": 0.007, "cells": 6}, "formation_energy_ev_per_atom": {"mean": -3.033, "standard_error": 0.009, "cells": 6}, "reuss_lower_bound_on_youngs_modulus_gpa": 105.666, "neighbours": {"Al": {"O": {"number": 4.676, "median_distance_angstrom": 1.819}}, "B": {"O": {"number": 3.161, "median_distance_angstrom": 1.382}}, "O": {"Al": {"number": 1.364, "median_distance_angstrom": 1.819}, "B": {"number": 0.764, "median_distance_angstrom": 1.382}, "Zr": {"number": 0.669, "median_distance_angstrom": 2.167}}, "Zr": {"O": {"number": 6.694, "median_distance_angstrom": 2.167}}}, "spectrum": {"note": "Near and below the gap it includes the defect states that so fast a quench leaves.", "photon_energy_ev": [4.8, 5.3, 5.8, 6.3, 6.8, 7.3, 7.8, 8.3, 8.8], "epsilon_2": [0.001, 0.008, 0.029, 0.151, 0.679, 1.161, 1.529, 1.7, 1.977]}, "notes_on_the_results": {"remarks": ["HSE06's highest filled and lowest empty levels at Γ, which may be a defect's, lie 5.65, 5.71, 4.62, 5.52 eV apart in the cells. It puts the six levels on each side of the gap 1.24 eV further apart, on average, than r²SCAN does.", "Tauc's line is fitted to the cells' mean r²SCAN spectrum of independent electrons, raised by that much, where α is 30,000 to 200,000 cm⁻¹. α first reaches 10,000 cm⁻¹ at 5.95 eV and 100,000 cm⁻¹ at 6.75 eV.", "The cells' own indices are 1.780, 1.691, 1.724, 1.732, and those cells' mean density is 3.319 g/cm³."]}, "run_times": ["melt and quench on the learned potential PET-MAD-S 1.6 (with VASP's single points, to correct its pressure), 6 runs (98 atoms): 3,062 to 4,499 s each on 4 vCPUs (AMD EPYC, Intel Xeon).", "r²SCAN+rVV10 relaxation in VASP, 6 runs (98 atoms): 146 to 539 s each on 16 vCPUs (AMD EPYC, Intel Xeon).", "r²SCAN response to a field in VASP, 4 runs (98 atoms): 684 to 886 s each on 16 vCPUs (AMD EPYC, Intel Xeon).", "r²SCAN+rVV10 force constants in VASP, 4 runs (98 atoms): 355 to 585 s each on 16 vCPUs (AMD EPYC).", "r²SCAN+rVV10 elastic constants in VASP, 6 runs (98 atoms): 386 to 680 s each on 16 vCPUs (AMD EPYC, Intel Xeon).", "HSE06 levels in VASP, 4 runs (98 atoms): 90 to 110 s each on 16 vCPUs (Intel Xeon).", "r²SCAN optical spectrum in VASP, 4 runs (98 atoms): 225 to 741 s each on 16 vCPUs (AMD EPYC, Intel Xeon).", "r²SCAN response to a field in VASP (again, by damped steps, as the Born charges had missed their sum rule) (98 atoms): 955 s on 16 vCPUs (AMD EPYC)."]}